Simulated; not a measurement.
{"formula": "BaPt3Ag2", "space_group": "P6/mmm", "property": "electric field gradients and quadrupole couplings", "method": {"name": "r²SCAN", "program": "dft", "known_error": "These runs use's own PAW data, which differ from the ground state's."}, "notes": ["The gradients are for atoms at rest. Vzz is the tensor's principal value of largest size. A coupling is the size of eQVzz/h, for the isotope's tabulated quadrupole moment Q (Stone, IAEA, INDC(NDS)-0833, 2021).", "Spin–orbit coupling is left out, which can move the gradients at and beside Pt. In our tests it moved some heavy elements' by next to nothing, and Bi's in Bi₂Se₃ by over half.", "We haven't compared a gradient at Pt with measurement, so the known error doesn't cover it."], "caution": "Some of these results are doubtful; see the notes after them.", "structure": {"cell": {"a": 5.575, "c": 4.503}, "sites": [["Ba", "1a", 0, 0, 0], ["Pt", "3g", 0.5, 0, 0.5], ["Ag", "2c", "1/3", "2/3", 0]], "relaxed_in": "r²SCAN", "starting_structure": "a calculated one from the Open Quantum Materials Database"}, "values": {"sites": {"Ba": {"Vzz_1e21_V_per_m2": 2.18, "asymmetry": 0.0, "isotope": "137Ba", "quadrupole_coupling_size_MHz": 12.4, "highest_NQR_line_MHz": 6.22}, "Pt": {"Vzz_1e21_V_per_m2": -20.8, "asymmetry": 0.8, "Vzz_axis": "at right angles to c"}, "Ag": {"Vzz_1e21_V_per_m2": -14.9, "asymmetry": 0.0}}}, "ground_state": {"method": "r²SCAN", "program": "dft", "energy_above_hull_meV_per_atom": 10, "magnetic_order": "none"}, "notes_on_the_results": {"notes": ["By Löwdin's projections in the DFT code, Pt's d orbitals hold 9.14 electrons, and dxy + dx²−y² − (dxz + dyz)/2 − dz² is +0.19, with z along the axis of Vzz. These counts move charge from anions to cations, so they compare only between sites with like neighbours, and to about 0.03 electron. A positive imbalance makes Vzz more positive, but uneven p orbitals, which aren't counted, often outweigh it.", "The gradient at Pt is what is left of large parts that cancel.", "At Ba and Ag, a coarser mesh of k-points may change the gradient by up to a quarter, or by 0.04 × 10²¹ V/m² where it is small."]}, "run_times": {"this_property": ["r²SCAN single point with electric field gradients (6 atoms, 4,050 k-points): 42 s on 4 vCPUs (Intel Xeon).", "r²SCAN single point with electric field gradients on a coarser k-mesh as a check (6 atoms, 2,016 k-points): 68 s on 4 vCPUs (Intel Xeon).", "r²SCAN single point (6 atoms, 891 k-points): 16 s on 4 vCPUs (AMD EPYC).", "Together these used 8.4 vCPU-minutes."]}}